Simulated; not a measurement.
{"formula": "Cu2CdSiTe4", "space_group": "I-42m", "property": "point defect", "of": {"defect": "Ni on Cu's site"}, "method": {"name": "HSE06 supercell at one k-point, with the atoms held where r²SCAN+rVV10 left them after a search in PBEsol, and corrected for its size", "program": "VASP 6.6.1, with our DFT code for the band gap and the permittivities, and pydefect 0.10.1 for the correction", "known_error": "Twelve levels of V to Ni in five semiconductors, none an oxide or halide, lay 0.2 eV too near the valence band on average and up to 0.75."}, "notes": ["Charges from +3 to −1 were calculated, in a supercell of 48 atoms whose images lie 11.3 Å apart. There, at one mean-value k-point, away from Γ, VASP relaxed 19 defect structures with PBEsol, and then, with r²SCAN+rVV10, the best at each charge that the defect held. A relaxation stops, often at its first step in the second functional, once it is predicted to gain under 4 meV more in the first or 8 meV in the second, and that gain is counted. One that runs out of steps may have up to 50 meV left. The size correction (after Kumagai and Oba) uses a static permittivity of 12.4 to 12.6 by axis.", "Where Ni has a partly filled d or f shell, its levels are less sure, since its structures and spins are r²SCAN's, and a hybrid too can misplace such a shell.", "Only the nearest neighbours are listed, so longer bonds may be left out.", "The remaining notes are on the crystal's structure and ground state.", "r²SCAN+rVV10 puts Cu's and Ag's filled d levels too high, so such a compound's gap is typically 0.6 to 1.1 eV too narrow, and can close.", "With spin–orbit coupling a gap in r²SCAN+rVV10 is usually too narrow, so it needn't be nearer the real one than the gap without."], "caution": "Some of these results are doubtful; see the notes after them.", "structure": {"cell": {"a": 6.116, "c": 11.785}, "sites": [["Cu", "4d", 0, 0.5, 0.25], ["Cd", "2a", 0, 0, 0], ["Si", "2b", 0, 0, 0.5], ["Te", "8i", 0.2299, 0.2299, 0.3652]], "relaxed_in": "r²SCAN+rVV10", "starting_structure": "a calculated one from the Materials Project"}, "values": {"host_band_gap_eV": 1.29, "stable_charges": [1, 0], "transition_levels": [{"charges": "+1/0", "above_valence_band_eV": 0.04, "below_conduction_band_eV": 1.25}]}, "ground_state": {"method": "r²SCAN+rVV10", "program": "our DFT code", "energy_above_hull_meV_per_atom": 8, "magnetic_order": "none"}, "notes_on_the_results": {"notes": ["VASP then ran HSE06 on three of the defect's structures and on the perfect cell, with the atoms held. Those are the states that were stable in r²SCAN or might become so, and the hybrid hasn't tested any other charge. The valence-band top is the perfect cell's highest level, moved by r²SCAN's step from its k-point to the true top, and the gap of 1.3 eV is HSE06's by our DFT code. These values leave out spin–orbit coupling, which narrows the ground state's gap by 0.17 eV.", "As the Fermi level rises through the gap, the defect's charge goes from +1 to 0. (+1/0) lies 0.04 eV above the valence-band top and 1.25 eV below the conduction-band bottom. No negative state was found to be stable in the gap (though the crossing (0/−1) lies only 0.25 eV inside the conduction band).", "Counting from the valence-band top, the study from r²SCAN+rVV10's energies, in the same gap, has (+1/0) at 0.37 eV; (0/−1) at 0.98 eV.", "At a charge of +1, with two unpaired electrons and 76% of the atoms' spin on one Ni, it has 4 Te at 2.53 to 2.55 Å, where Cu had 4 Te at 2.56 Å. At a charge of 0, with one unpaired electron and 94% of the atoms' spin on one Ni, it has 4 Te at 2.51 Å, where Cu had 4 Te at 2.56 Å.", "The level (+1/0) lies so near the valence-band top that the charge +1 may not be stable."]}, "run_times": {"this_property": ["Our DFT code, r²SCAN single point, 2 runs (8 atoms): 11 s (75 k-points) and 17 s (200 k-points) on 4 vCPUs (Intel Xeon).", "Our DFT code, r²SCAN single point with band energies, 3 runs (8 atoms, 5×5×5 k-mesh): from 7 s (bands at 4 k-points) to 17 s (bands at 70 k-points) on 4 vCPUs (AMD EPYC), summing to 32 s.", "Our DFT code, HSE06 single point with band energies (8 atoms, 75 k-points, bands at 3 k-points): 75 s on 16 vCPUs (Intel Xeon).", "Our DFT code, r²SCAN DFPT Γ-point phonons, permittivity and Born charges with their ground state (8 atoms, 200 k-points, further k-points of its own for the field's response): 4.3 min on 4 vCPUs (Intel Xeon 6975P-C).", "pydefect, finite-size charge corrections, 22 runs: 2 to 3 s each on 4 vCPUs, summing to 50 s.", "Its runs, timed or not, include those on the perfect crystal, and the semilocal search for the defect's structures."]}}